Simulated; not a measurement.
{"formula": "Hf3ZrO8", "space_group": "I-42m", "property": "large polarons", "method": {"name": "r²SCAN, by Fröhlich's model and Feynman's solution of it, from the band masses, the Born charges and the vibrations at Γ", "program": "dft", "known_error": "In our tests on six simple semiconductors and halides, the electrons' coupling lay within 20% of the value that follows from measurements in five (listed by Devreese, arXiv:cond-mat/0004497) and was half of it in CuCl (whose measured phonon we took from memory), and holes, edges of d or f bands and compounds of Pb, Bi or Po weren't tested."}, "notes": ["Spin–orbit coupling is left out. Where the edge is made of the p, d or f levels of Hf, it can change a mass severalfold, and the other values change with the mass.", "Masses are in electron masses, at the polar phonons' energy from each band edge, and α is the Fröhlich coupling. The model leaves out short-range forces, which can trap a carrier whatever its α.", "Here k is in the reciprocal vectors of the cell that is given.", "The remaining notes are on the crystal's structure and ground state.", "The gap in r²SCAN is typically 20 to 30% too narrow, by our tests."], "structure": {"cell": {"a": 5.067, "c": 10.419}, "sites": [["Hf", "2a", 0, 0, 0], ["Hf", "4d", 0, 0.5, 0.25], ["Zr", "2b", 0, 0, 0.5], ["O", "8i", 0.2487, 0.2487, 0.0985], ["O", "8i", 0.2498, 0.2498, 0.3478]], "relaxed_in": "r²SCAN", "starting_structure": "an ordered model of a disordered alloy, made by putting other elements into a structure from the Materials Project or the Crystallography Open Database and relaxing it with the learned potential PET-OMat"}, "values": {"electron_frohlich_coupling": 3.07, "electron_polaron_binding_meV": 194, "electron_polaron_mass_m_e": 2.0, "hole_frohlich_coupling": null, "hole_polaron_binding_meV": null, "hole_polaron_mass_m_e": null, "mean_longitudinal_polar_phonon_meV": 60}, "ground_state": {"method": "r²SCAN", "program": "dft", "energy_above_hull_meV_per_atom": 43, "magnetic_order": "none"}, "notes_on_the_results": {"notes": ["ε∞ is 4.81 and ε₀ is 91.9, and 1/ε∞ − 1/ε₀, as a mean over directions, is 0.194. The longitudinal polar modes that screen most lie between 23 and 90 meV. One mean stands for them only roughly.", "Electrons, at Γ: the conductivity mass is 0.95, and α uses ⟨√m⟩² = 1.0. Summed over the polar modes, α is 3.07, and with a mean phonon of 60 meV the length √(ħ/2mω) is 7.9 Å. The polaron is bound by 194 meV, and its mass is 2.0. By direction and band, the masses run from about 0.72 to 2.4 or more, so one mass stands for them only roughly. Another valley at the zone-boundary point k = (0.5, 0.5, 0), 0.08 eV further from the gap, is left out.", "Holes, at the zone-boundary point k = (0, 0, 1): the conductivity mass is 1.5, and α uses ⟨√m⟩² = 1.7, over 2 bands. Summed over the polar modes, α is 3.98, and with a mean phonon of 60 meV the length √(ħ/2mω) is 6.0 Å. The polaron is bound by 255 meV, and its mass is 6.2. With the band's anisotropy, the coupling is taken to add to the polaron's mass as α = 5.05 would in a round band. The bands' mixing, which is left out, would make the polaron heavier. By direction and band, the masses run from about 0.73 to 13 or more, so one mass stands for them only roughly. None of these numbers for the holes counts as a value, since in r²SCAN another valley at a point near k = (0.45, 0, 0), or a flat stretch of the band, lies within 0.05 eV of their edge, and the model leaves that out."]}, "run_times": {"this_property": ["r²SCAN DFPT Γ-point phonons, permittivity and Born charges with their ground state (12 atoms, 75 k-points, 75-point k-mesh for the density and further k-points of its own for the field's response): 20 s on 16 vCPUs (AMD EPYC).", "r²SCAN single point with band energies, 7 runs (12 atoms, 75 k-points): from 7 s (bands at 7 k-points) to 16 s (bands at 49 k-points) on 4 vCPUs (AMD EPYC), summing to 72 s.", "Together these used 10 vCPU-minutes."]}}